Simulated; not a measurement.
{"formula": "W2TeSe3", "space_group": "P3m1", "property": "electric field gradients and quadrupole couplings", "method": {"name": "r²SCAN+rVV10", "program": "dft", "known_error": "In our tests on 74 crystals, 83 quadrupole couplings of various elements lay typically 10% from the measured ones, and within 25% four times in five, though small ones can be far off."}, "notes": ["The gradients are for atoms at rest. Vzz is the tensor's principal value of largest size. A site's number counts its element's sites in the structure's order.", "Spin–orbit coupling is left out, which can move the gradients at and beside W and Te. In our tests it moved some heavy elements' by next to nothing, and Bi's in Bi₂Se₃ by over half.", "We haven't compared a gradient at W1 and W2 with measurement, so the known error doesn't cover it.", "The remaining notes are on the crystal's structure and ground state.", "Without spin–orbit coupling, a narrow gap in r²SCAN+rVV10 of a compound of Sb, Te, Hg or Tl can be too wide as well as too narrow."], "caution": "The crystal's structure or ground state is in some doubt; see the notes after the results.", "structure": {"cell": {"a": 3.356, "c": 13.418}, "sites": [["W", "1a", 0, 0, 0], ["W", "1b", "1/3", "2/3", 0.4844], ["Te", "1a", 0, 0, 0.6248], ["Se", "1a", 0, 0, 0.3627], ["Se", "1b", "1/3", "2/3", 0.1227], ["Se", "1b", "1/3", "2/3", 0.8774]], "relaxed_in": "r²SCAN+rVV10", "starting_structure": "a calculated one from the Alexandria database"}, "values": {"sites": {"W1": {"Vzz_1e21_V_per_m2": -19.0, "asymmetry": 0.0}, "W2": {"Vzz_1e21_V_per_m2": -14.9, "asymmetry": 0.0}, "Te": {"Vzz_1e21_V_per_m2": -16.0, "asymmetry": 0.0}, "Se1": {"Vzz_1e21_V_per_m2": -7.88, "asymmetry": 0.0, "Vzz_axis": "along c"}, "Se2": {"Vzz_1e21_V_per_m2": -9.53, "asymmetry": 0.0, "Vzz_axis": "along c"}, "Se3": {"Vzz_1e21_V_per_m2": -9.02, "asymmetry": 0.0, "Vzz_axis": "along c"}}}, "ground_state": {"method": "r²SCAN+rVV10", "program": "dft", "energy_above_hull_meV_per_atom": 32, "magnetic_order": "none"}, "notes_on_the_results": {"notes": ["By Löwdin's projections, Se1's p orbital along the axis of Vzz holds 1.52 electrons, and the two across it 1.39 each on average; Se2's p orbital along the axis of Vzz holds 1.52 electrons, and the two across it 1.38 each on average; Se3's p orbital along the axis of Vzz holds 1.53 electrons, and the two across it 1.39 each on average. These counts move charge from anions to cations, so they compare only between sites with like neighbours, and to about 0.03 electron. In our tests an imbalance of under 0.2 electron followed the gradient poorly.", "The remaining notes are on the crystal's structure and ground state.", "Learned potentials relaxed some other structures of this formula and put them higher, and DFT didn't calculate them, so one may still be lower."]}, "run_times": {"this_property": ["r²SCAN+rVV10 single point with electric field gradients (6 atoms, 363 k-points): 16 s on 4 vCPUs (AMD EPYC).", "r²SCAN+rVV10 single point (6 atoms, 363 k-points): 22 s on 4 vCPUs (AMD EPYC).", "Together these used 2.5 vCPU-minutes."]}}